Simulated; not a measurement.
{"formula": "Fe4SnSb12", "space_group": "Im-3", "property": "magnetic ground state among collinear orders", "method": {"name": "r²SCAN", "program": "dft", "known_error": "On metals of V to Ni other than oxides and halides in our tests, it told rightly whether a magnet has a net moment or is an antiferromagnet in 82 of 96, made strong magnets' net moments 14% too large on average, and gave moments to 13 of 22 that have no magnetic order. Its competing phases and elements may have used any of our builds. Put on one zero, their energies agreed within 0.13 meV per atom in nine of ten, but about one magnetic run in fifty ended in another state."}, "notes": ["The moments are spins alone, and a site's is that within a sphere whose radius is about 0.4 of its atom's shortest bond.", "The values with spin–orbit coupling rest on a further run, with no atom moved and the spins started along c. All the others leave it out.", "r²SCAN puts the magnetic metals Cr, Fe and Co too low in energy beside many of their compounds, so one that has been made can seem unstable, most of all where that element is among its competing phases.", "Plain r²SCAN's moments in the antiferromagnetic metals that we tested were about right where the measured ones are large, but 1 to 2 μB too high where those are about 2 μB or less. Plain r²SCAN also gives moments, small or large, to many metals that have no magnetic order."], "caution": "Some of these results are doubtful; see the notes after them.", "values": {"magnetic_order": "antiferromagnetic", "kind_of_order_is_decided_in_this_method": true, "net_moment_μB_per_formula_unit": 0.0, "site_moments_μB": {"Fe": [1.72, -1.72]}, "with_spin_orbit": {"sizes_of_spin_moments_μB": {"Fe": 1.74}}, "without_it_on_the_same_k_points": {"sizes_of_spin_moments_μB": {"Fe": 1.73}}, "list_of_orders": [{"order": "the ground state's order (spins opposed in all of the Fe–Fe pairs at 4.61 Å)", "energy_meV_per_magnetic_atom": -66}, {"order": "spins opposed in 2/3 of the Fe–Fe pairs at 4.61 Å", "energy_meV_per_magnetic_atom": -50}, {"order": "spins opposed in half of the Fe–Fe pairs at 4.61 Å", "energy_meV_per_magnetic_atom": -42}, {"order": "spins opposed in 1/3 of the Fe–Fe pairs at 4.61 Å", "energy_meV_per_magnetic_atom": -40}, {"order": "parallel spins (1.3 μB on Fe)", "energy_meV_per_magnetic_atom": 0}]}, "structure": {"cell": {"a": 9.247}, "sites": [["Fe", "8c", 0.25, 0.25, 0.25], ["Sn", "2a", 0, 0, 0], ["Sb", "24g", 0, 0.1578, 0.3361]], "relaxed_in": "r²SCAN", "starting_structure": "a calculated one from the Alexandria database"}, "ground_state": {"method": "r²SCAN", "program": "dft", "energy_above_hull_meV_per_atom": 87}, "notes_on_the_results": {"notes": ["By their coarse meshes of k-points, the list's energies can be several meV off.", "Spins are opposed in all of the Fe–Fe pairs at 4.62 Å and in none at 6.54 Å. The spins form alternating (111) layers, 2.7 Å apart.", "This is the lowest state found from ten collinear starts. The list's distances and energies, per Fe, are from rougher runs with fewer k-points, on the structure relaxed from parallel spins. With the two compared states relaxed and with the full k-points, this state lies 71 meV per Fe below parallel spins. The list leaves out the state without moments, which lies at +242."]}}